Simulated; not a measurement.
{"material": "amorphous Ge₁₄Se₄₇Te₃₉", "family": "infrared chalcogenide glasses", "design": {"base": "Se", "second": "Ge", "second_percent": 14, "third": "Te", "third_percent": 39, "fourth": null, "fourth_percent": 0}, "nominal_atomic_percent": {"Ge": 14.0, "Se": 47.0, "Te": 39.0}, "method": "A learned potential (a NEP) cooled 6 melts of about 100 atoms (starting temperature 1200 K) at 0.7 K/ps, under 0.3 GPa, and another, PET-MAD, annealed them. r²SCAN+rVV10 then relaxed each glass's atoms and volume at 0 K. The melts were cooled under a load, which was chosen to bring six trial glasses near their measured densities. So fast a quench leaves more disorder than a real glass has, and the composition may really crystallise or unmix. VASP then calculated the cells in r²SCAN+rVV10 at one k-point, without spin. A cell counts as relaxed if no force is over 0.15 eV/Å. A learned potential proposes how the ions follow a strain or a field, and directions in which it slides are pinned. That can leave one cell's modulus a fifth too high. The moduli are Voigt's averages, an upper bound. Neighbours are counted within 0.4 Å of the sum of their covalent radii but not across four-membered rings, and their means are over the atoms. The mean bond length averages each kind of bond's median. The formation energy is from the elements' crystals and molecules, whose runs had their own cutoff and k-meshes, with no correction. The electrons' responses are plain r²SCAN's. The spectrum is of independent electrons on a finer mesh, with the empty bands raised by HSE06's shift. Tauc's line is fitted where α is 100,000 to 400,000 per cm. The index is at 1550 nm, from that spectrum alone. The index leaves out the defects' absorption, below the Tauc gap or under 0.25 eV in r²SCAN. A nearly gapless cell's index can be a fifth from the others'.", "check_against_measurements": {"summary": "Against measurements on chalcogenide films and glasses, this method's mean error, and its root-mean-square error in a change, were: density 3% low and 4% (32 cases, and 1 with no value); Young's modulus 14% low and 20% (32 cases); index 7% high and 11% (18 cases); dielectric constant κ 4% high and 24% (8 cases, and 2 with no value); Tauc gap 22% low and 29% (27 cases). Over amorphous materials of all sorts, they were 1% high and 2% for 50 bond lengths, and 1% high and 13% for 53 coordination numbers. Between like materials the Tauc gap did no better than predicting no change. There were too few cases to judge dielectric constant κ. No formation energy or thermal conductivity was compared.", "properties": {"density": {"bar": "met", "least_change_taken_as_resolved": "10%"}, "Young's modulus": {"bar": "missed, with an error in a change of 20%, against a bar of 13% and 44% for predicting no change", "least_change_taken_as_resolved": "22%"}, "refractive index": {"bar": "missed, with an error in a change of 11%, against a bar of 3.5% and 22% for predicting no change", "least_change_taken_as_resolved": "13%"}, "mean bond length": {"bar": "missed, with an error in a change of 2.7% among films, against a bar of 2% and 22% for predicting no change", "least_change_taken_as_resolved": "4%"}, "mean coordination number": {"bar": "missed, with an error in a change of 13% (15% among films), against a bar of 10% and 69% for predicting no change", "least_change_taken_as_resolved": "17%"}}, "failed": {"Tauc gap, between like materials": "an error in a change of 29%, against a bar of 9% and 24% for predicting no change"}}, "remarks": ["Tauc's line is fitted to the cells' mean r²SCAN spectrum of independent electrons, raised by that much, where α is 100,000 to 400,000 cm⁻¹."], "density_g_per_cm3": {"mean": 4.894, "standard_error": 0.014, "cells": 6}, "youngs_modulus_gpa": {"mean": 17.055, "standard_error": 0.663, "cells": 6}, "refractive_index": {"mean": 3.429, "standard_error": 0.03, "cells": 4}, "tauc_gap_ev": {"mean": 0.979, "standard_error": 0.017, "cells": 4}, "mean_coordination": {"mean": 2.34, "standard_error": 0.01, "cells": 6}, "mean_bond_length_angstrom": {"mean": 2.537, "standard_error": 0.002, "cells": 6}, "formation_energy_ev_per_atom": {"mean": -0.024, "standard_error": 0.002, "cells": 6}, "reuss_lower_bound_on_youngs_modulus_gpa": 15.791, "neighbours": {"Ge": {"Se": {"number": 3.714, "median_distance_angstrom": 2.385}, "Te": {"number": 0.286, "median_distance_angstrom": 2.616}}, "Se": {"Ge": {"number": 1.106, "median_distance_angstrom": 2.385}, "Se": {"number": 0.163, "median_distance_angstrom": 2.361}, "Te": {"number": 0.72, "median_distance_angstrom": 2.594}}, "Te": {"Ge": {"number": 0.103, "median_distance_angstrom": 2.616}, "Se": {"number": 0.868, "median_distance_angstrom": 2.594}, "Te": {"number": 1.197, "median_distance_angstrom": 2.806}}}, "spectrum": {"note": "Near and below the gap it includes the defect states that so fast a quench leaves.", "photon_energy_ev": [0.5, 1.0, 1.5, 2.0, 2.5, 3.0, 3.5, 4.0], "epsilon_2": [9.548, 3.235, 3.773, 7.677, 10.538, 11.271, 10.406, 8.356]}, "notes_on_the_results": {"remarks": ["Cell 1 gave no response to a field. Its gap in r²SCAN is under 0.25 eV, which is too narrow for a finite field.", "Cell 2 gave no response to a field. Its gap in r²SCAN is under 0.25 eV, which is too narrow for a finite field.", "Cell 3 gave no response to a field. Its gap in r²SCAN is under 0.25 eV, which is too narrow for a finite field.", "Cell 4 gave no response to a field. Its gap in r²SCAN is under 0.25 eV, which is too narrow for a finite field.", "HSE06's highest filled and lowest empty levels at Γ, which may be a defect's, lie 0.24, 0.30, 0.34, 0.21 eV apart in the cells. It puts the six levels on each side of the gap 0.36 eV further apart, on average, than r²SCAN does.", "The cells' own indices are 3.446, 3.458, 3.469, 3.340, and those cells' mean density is 4.911 g/cm³."]}, "run_times": ["melt and quench on a learned NEP in LAMMPS, and an anneal on PET-MAD-S 1.6, 6 runs (100 atoms): 1,098 to 1,154 s each on 4 vCPUs (AMD EPYC).", "r²SCAN+rVV10 relaxation in VASP, 6 runs (100 atoms): 895 to 1,883 s each on 16 vCPUs (AMD EPYC, Intel Xeon).", "a step, with no result, 4 runs: 66 to 161 s each on 16 vCPUs (AMD EPYC, Intel Xeon).", "r²SCAN+rVV10 elastic constants in VASP, 6 runs (100 atoms): 984 to 2,253 s each on 16 vCPUs (AMD EPYC, Intel Xeon).", "HSE06 levels in VASP, 4 runs (100 atoms): 253 to 345 s each on 16 vCPUs (AMD EPYC).", "r²SCAN optical spectrum in VASP, 4 runs (100 atoms): 557 to 1,071 s each on 16 vCPUs (AMD EPYC)."]}